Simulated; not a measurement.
{"formula": "CaYPS", "space_group": "R3m", "property": "refractive index and optical absorption", "method": {"name": "r²SCAN by independent particles, moved to HSE06's gap, without excitons, local fields, phonons or spin–orbit coupling", "program": "dft", "known_error": "In our tests on 54 crystals with direct gaps over 1.2 eV, it missed the refractive index measured below the gap by 3% on average, while Abbe numbers were about a quarter too high, and absorption near the edge was often only half the measured."}, "notes": ["The onsets share the error of HSE06's gap. In our tests on 150 semiconductors to which it gave 1 to 4 eV, HSE06 missed the measured gap by 0.3 eV on average, and was up to about 1 eV too narrow in ionic ones.", "Coordinates of k are in the reciprocal axes of the conventional cell."], "caution": "Some of these results are doubtful; see the notes after them.", "values": {"refractive_index_at_long_wavelengths": 2.73, "electronic_permittivity": 7.47, "refractive_index_at_589_nm": 3.35, "refractive_index_at_589_nm_by_polarisation": {"across c": 3.48, "along c": 3.11}, "birefringence_at_long_wavelengths": 0.113, "birefringence_at_589_nm": 0.373, "abbe_number": null, "onset_of_direct_absorption_at_1_per_μm_eV": 1.98, "onset_above_band_gap_eV": 0.73, "onset_of_direct_absorption_at_10_per_μm_eV": 2.29, "direct_absorption_at_589_nm_per_μm": 5.9, "efficiency_of_an_ideal_solar_cell_0.5_μm_thick_by_direct_absorption_percent": 12.7}, "structure": {"cell": {"a": 4.033, "c": 19.886}, "sites": [["Ca", "3a", 0, 0, 0], ["Y", "3a", 0, 0, 0.4943], ["P", "3a", 0, 0, 0.7523], ["S", "3a", 0, 0, 0.2453]], "relaxed_in": "r²SCAN", "starting_structure": "a calculated one from the Alexandria database"}, "ground_state": {"method": "r²SCAN", "program": "dft", "energy_above_hull_meV_per_atom": 84, "magnetic_order": "none"}, "notes_on_the_results": {"notes": ["Every transition is moved up by 0.42 eV, which makes the least direct gap 1.98 eV, as in HSE06. The band gap in HSE06 is 1.24 eV, and without phonons nothing is absorbed between the two.", "The transition across r²SCAN's least direct gap, at the zone-boundary point k = (0, 0.5, 1), is allowed: its Kane energy 2|p|²/m is 1.41 eV, as a mean over polarisations (2.1 across c and 0.00 along c).", "Some polarisation reaches 1 per μm at 1.98 eV, and at 2.24 eV all of them do, a spread of 0.27 eV. By axis, it is first reached at 1.98 eV across c and 2.24 eV along c.", "Up to 9 eV, the mean ε₂, smoothed by 0.1 eV, has peaks of 7.9 at 3.3 eV and 7.6 at 5.4 eV.", "Light of 589 nm lies above the direct gap, so the index there is the real part of a complex one, which we haven't tested and which can change fast with the wavelength. The mean index rises by 0.1372 from 656 to 486 nm, for an Abbe number of 17.2, which doesn't count, since the crystal absorbs at or near those wavelengths.", "Sunlight (AM1.5G) offers 37.8 mA/cm² above the band gap of 1.24 eV, of which a film 500 nm thick on a mirror, with no reflection at its front, absorbs 14.9 by direct transitions. With only the radiative loss of a perfect absorber with that gap, a film's efficiency would be 12.7%. With so indirect a gap a real film also absorbs with a phonon's help, as silicon does, and could be far more efficient.", "The remaining notes are on the crystal's structure and ground state.", "At its size, the gap in r²SCAN is typically 20 to 40% too narrow, by our tests, and can be under half the real one."]}, "run_times": {"this_property": ["HSE06 single point with band energies (4 atoms, 196 k-points, bands at 1 k-point): 10 s on 16 vCPUs (AMD EPYC).", "r²SCAN single point with independent-particle optics (4 atoms, 392 k-points, 45 bands, k·p interpolation between the k-points): 26 s on 4 vCPUs (AMD EPYC).", "r²SCAN single point with independent-particle optics (4 atoms, 392 k-points, 1 k-point for the optics, 18 empty bands): 10 s on 4 vCPUs (AMD EPYC).", "Together these used 5.1 vCPU-minutes."]}}